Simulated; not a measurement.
{"formula": "RaBe2P2", "space_group": "I4/mmm", "property": "relaxed structure and formation energy", "method": {"name": "r²SCAN", "program": "dft", "known_error": "On compounds other than oxides and halides in our tests, it missed measured formation enthalpies by 0.06 eV per atom and volumes by 1.6% on average."}, "notes": ["A learned potential took the relaxation's first steps, and DFT finished it. No distortion of lower symmetry was looked for, except any that an order of spins or orbitals brings, so the crystal may be unstable against one.", "The values with spin–orbit coupling rest on a further run, with no atom moved. All the others leave it out.", "The hull is built from a list of measured and predicted phases of these elements, in the same method. Most of those were relaxed by a learned potential and then loosely by DFT, which in a few left the potential's cell as it was.", "The formation energy is relative to bcc Ra, hcp Be and black P (measured enthalpies usually start from red P or else from white P, which lies higher).", "Our list of phases has no other structure of this formula, so none was compared.", "Nearly all the compounds of Ra from which the hull is built are copies of like elements' compounds, so a missing competing phase is likelier than usual.", "Radium has no stable isotope, so this crystal is radioactive."], "values": {"formation_energy_eV_per_atom": -0.788, "energy_above_hull_meV_per_atom": 0, "cohesive_energy_eV_per_atom": 3.95, "band_gap_eV": 0.7, "gap_is_direct": false, "least_direct_gap_eV": 0.87, "density_g_per_cm3": 5.37, "volume_Å3_per_atom": 18.92, "magnetic_order": "none", "formation_energy_with_spin_orbit_eV_per_atom": -0.788, "band_gap_with_spin_orbit_eV": 0.64, "least_direct_gap_with_spin_orbit_eV": 0.81, "dimensions_of_bonding": 3, "is_polar": false, "nearest_neighbours_Å": {"Be–P": 2.26, "Ra–P": 3.38}, "neighbours": {"Ra": "8 P at 3.38 Å [RaP₈ cube]", "Be": "4 P at 2.26 Å [BeP₄ tetrahedron, angles 107 to 114°]", "P": "4 Be at 2.26 Å and 4 Ra at 3.38 Å"}, "shortest_distances_of_other_pairs_Å": {"Be–Be": 2.68, "Ra–Be": 3.79, "Ra–Ra": 3.8}, "lowest_mixture_of_other_formulas": [{"formula": "Be3P2", "space_group": "P4_2/nmc", "share_of_atoms": 0.6, "formation_energy_eV_per_atom": -0.331, "structure_is_by_analogy": true}, {"formula": "Ra5P4", "space_group": "Cmce", "share_of_atoms": 0.36, "formation_energy_eV_per_atom": -1.086, "structure_is_by_analogy": true}, {"formula": "Be", "share_of_atoms": 0.04}], "energy_above_that_mixture_meV_per_atom": -198}, "structure": {"cell": {"a": 3.796, "c": 13.127}, "sites": [["Ra", "2a", 0, 0, 0], ["Be", "4d", 0, 0.5, 0.25], ["P", "4e", 0, 0, 0.3432]], "relaxed_in": "r²SCAN", "before_relaxation": {"source": "a guess, made by putting other elements into another crystal's structure, with its cell estimated from like compounds, by learned potentials and a fit to DFT's volumes", "space_group": "I4/mmm", "cell": {"a": 3.818, "c": 13.223}, "sites": [["Ra", "2a", 0, 0, 0], ["Be", "4d", 0, 0.5, 0.25], ["P", "4e", 0, 0, 0.3411]]}}, "notes_on_the_results": {"notes": ["Through its 8 P, Ra shares faces with 4 Ra, edges with 4 Ra and 8 Be, and corners with 16 Be. Through its 4 P, Be shares edges with 4 Ra and 4 Be, and corners with 8 Ra and 4 Be (Be–P–Be 114°).", "The relaxed crystal is itself among the listed phases, one built by analogy with a form of BaZn₂P₂.", "No moments survive from a start with parallel spins.", "The band gap is indirect, from Γ to the zone-boundary point k = (0, 0, 1). The least direct gap lies at Γ. Here k is in the reciprocal axes of the conventional cell.", "At its size, the gap in r²SCAN is typically 20 to 40% too narrow, by our tests, and can be under half the real one."]}, "run_times": {"relaxation_and_ground_state": ["The learned potential PET-MAD, first guess at the structure, which DFT may not use (5 atoms): 10 s on 4 vCPUs (Intel Xeon).", "r²SCAN single point, 3 runs (5 atoms): from 4 s (147 k-points) to 13 s (100 k-points, spin-polarised) on 4 vCPUs (Intel Xeon), summing to 25 s.", "r²SCAN relaxation (5 atoms, 243 k-points, 5 steps): 18 s on 4 vCPUs (Intel Xeon).", "r²SCAN single point with band energies, 2 runs (5 atoms, 243 k-points): 4 s (bands at 6 k-points) and 8 s (bands at 128 k-points) on 4 vCPUs (Intel Xeon).", "r²SCAN+SOC single point with band energies (5 atoms, 147 k-points, bands at 10 k-points): 15 s on 4 vCPUs (Intel Xeon).", "Together these used 5.3 vCPU-minutes."]}}